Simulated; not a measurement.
{"formula": "EuPtH6", "space_group": "R-3m", "property": "optical response and colour of a metal", "method": {"name": "r²SCAN", "program": "dft", "known_error": "In our tests on 21 metals, its reflectance near 633 nm missed the measured one by 4 percentage points in the median, but by 19 to 28 in copper, TiN and AuAl₂, and in an earlier test by 38 in VN."}, "notes": ["The spectrum is that of independent particles, without local fields or spin–orbit coupling. The free electrons' damping isn't calculated, but taken as 0.1 eV. The transitions between bands are smeared by 0.1 eV, and their lifetimes, which would smooth peaks and dips, are left out.", "A reflectance is a flat surface's at normal incidence, and the colour is that of its mirror reflection in daylight. They and ε are means over polarisations. The film is free-standing and has that mean ε, and the sunlight is AM1.5G. The sphere is far smaller than the wavelength, and a value for a range is a mean over photon energy. The dip is the lowest clear local minimum from 390 to 750 nm, and its place is only rough.", "These are the figures of the magnetic order that is given, and can change much with that order. The plasma energy and colour can be far off if the moments are false. r²SCAN misplaces the f levels of Eu, so the transitions from or to them are unreliable.", "The remaining notes are on the crystal's structure and ground state.", "r²SCAN can make the volume of a compound of divalent Eu 5% too small.", "r²SCAN can choose the wrong magnetic order in a metal."], "caution": "Some of these results are doubtful; see the notes after them.", "structure": {"cell": {"a": 4.742, "c": 12.27}, "sites": [["Eu", "3a", 0, 0, 0], ["Pt", "3b", 0, 0, 0.5], ["H", "18h", 0.165, 0.835, 0.4255]], "relaxed_in": "r²SCAN", "starting_structure": "a guess, made by putting other elements into another crystal's structure, and relaxing or resizing it with learned potentials"}, "values": {"unscreened_plasma_energy_of_free_electrons_eV": null, "polarisation_of_plasmon_and_onset": "none, as they are those of the mean ε", "lowest_plasmon_eV": null, "interband_onset_eV": null, "reflectance_percent": {"450 nm": 17, "550 nm": 16, "633 nm": 14, "650 nm": 14}, "permittivity_at_633_nm": {"ε1": 4.7, "ε2": 0.75}, "dip_in_reflectance": {"wavelength_nm": 700, "reflectance_percent": 13}, "interband_ε2": {"0.5 eV": 5.0, "0.75 eV": 3.8, "1 eV": 3.3, "1.25 eV": 2.6, "1.5 eV": 1.7, "2 eV": 0.69, "3 eV": 0.63, "5 eV": 5.4}, "colour_CIELAB": {"L*": 46, "a*": -3, "b*": -3, "C*": 4}, "sunlight_absorbed_by_an_opaque_piece_percent": 83, "daylight_through_a_10_nm_film_percent": 88, "width_of_hyperbolic_range_eV": 0.0, "absorption_of_a_small_sphere_in_water_um2_per_um3": {"400 to 700 nm": 2.4, "700 to 1350 nm": 4.5}, "mean_interband_ε2_from_800_to_2500_nm": 3.2}, "ground_state": {"method": "r²SCAN", "program": "dft", "energy_above_hull_meV_per_atom": 0, "magnetic_order": "ferromagnetic", "kind_of_order_is_decided_in_this_method": false}, "notes_on_the_results": {"notes": ["In this method it is a semimetal, whose few free carriers depend on how the Fermi level is smeared. Their plasma energy comes out about 0.4 eV, which is too rough to count as a value, and the plasmon gets none either.", "Up to 8 eV, the mean ε₂ of the transitions between bands has local peaks of 0.90 at 2.5 eV and 6.1 at 4.4 eV. It is already over 1 at 0.3 eV, the lowest energy that is looked at, so no onset is given. But it falls under 1 higher up. Counting only energies below 5 eV, it stays there longest from 1.82 eV, and that stretch ends at 3.56 eV.", "Between 0.5 and 5 eV, a small sphere of it in water absorbs with its most prominent peak at 1.20 eV, where its cross-section for each volume is 5.3 μm² per μm³ and ε is 4.2 + 2.8i. By 5 eV that cross-section has risen further, to 32. The sphere's plasmon needs ε₁ near −3.5 and a small ε₂.", "The remaining notes are on the crystal's structure and ground state.", "The magnetic order is undecided, since the lowest states are too close to rank with confidence.", "r²SCAN puts europium's filled 4f states too high, which often closes a gap, and then makes its magnetic order unreliable. In that functional the crystal's electrons nearly fill whole bands, so the real one may well be a semiconductor.", "Spin–orbit coupling takes the ground state's density of states at the Fermi level from 0.04 to 0.23 per eV per atom."]}, "run_times": {"this_property": ["r²SCAN single point with independent-particle optics (8 atoms, 1,296 k-points, 648-point k-mesh for the optics, 70 bands, k·p interpolation between the k-points, spin-polarised): 30 s on 16 vCPUs (Intel Xeon)."]}}